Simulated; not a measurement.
{"formula": "Cd3P2", "space_group": "P4_2/nmc", "property": "an insulator's band gap by Slater's half-occupation idea, a semilocal stand-in for GW", "method": {"name": "the DFT-1/2 method, starting from the crystal as relaxed in r²SCAN", "program": "VASP 6.6.1; Quantum ESPRESSO 7.5 for the free atoms' tabulated potentials", "run_in": "PBEsol-1/2", "in_general": "Ferreira, Marques and Teles's method (2008) adds to PBEsol the change in an atom's potential on losing half an electron, cut off to give the widest gap. It is self-consistent, without spin–orbit coupling. Against Tran and Blaha's measured gaps (2017), ours average 0.3 eV too wide for 32 semiconductors (at worst 1.0), and too narrow for five wide-gap oxides (0.5), seven wide-gap halides (1.0), and copper(I) oxide and halides (0.9). Quantum ESPRESSO's atomic code gives that change in the potential, and VASP the levels. Our own scripts trim the change, add it to the PAW data, choose the shells and radii, and find the band edges.", "caveats": ["Its base functional and its rule for d shells were kept here partly because the alternatives overshot measured gaps further, and this crystal may have been among those compared.", "This is the tetragonal Cd₃P₂, of the Zn₃P₂ type. It has also been described as cubic."]}, "caution": "Some of these results are doubtful; see the notes after them.", "values": {"band_gap_in_PBEsol-1/2_in_eV": 0.98, "excess_of_the_least_direct_gap_over_the_band_gap_in_PBEsol-1/2_in_eV": 0}, "structure": {"origin_choice": 2, "cell": {"a": 8.788, "c": 12.341}, "sites": [["Cd", "8g", 0.25, 0.0398, 0.1325], ["Cd", "8g", 0.25, 0.5068, 0.3998], ["Cd", "8g", 0.25, 0.5355, 0.8511], ["P", "4c", 0.75, 0.25, 0.0073], ["P", "4d", 0.25, 0.25, 0.4906], ["P", "8f", 0.0075, 0.9925, 0.25]], "relaxed_in": "r²SCAN", "starting_structure": "a calculated one from the Materials Project"}, "notes_on_the_results": {"notes": ["Band gap in PBEsol-1/2, by VASP, on the structure that r²SCAN gave: 0.98 eV, direct, at Γ.", "In plain PBEsol, the valence top's projection on the atoms' orbitals is 68% P p, 17% Cd d and 11% Cd p. Half an electron was taken from P 3p.", "The radius was scanned on a coarser k-mesh, where plain PBEsol gives no gap. With P 3p's potential cut off at 1.69, 1.98 and 2.31 Å, the gap is 0.64, 0.94 and 0.92 eV, so 2.12 Å was taken, at the peak of a curve through those.", "With the correction, Cd 4d holds 22% of the top on that mesh, short of the quarter from which a shell is corrected. Correcting it too would give 1.29 eV there, in place of 0.98. That threshold is only a convention, and a like crystal may fall on its other side.", "With the correction, the projection is 68% P p and 22% Cd d at the valence top, and 48% Cd s and 47% P s at the conduction bottom.", "Band gap in r²SCAN itself, by our DFT code in the ground state: 0.38 eV, direct, at Γ."]}, "run_times": {"this_calculation": ["VASP, PBEsol-1/2 ground state and band-edge search, with the coarser runs that choose the correction (40 atoms, 36 k-points): 50 min on 16 vCPUs (AMD EPYC)."]}}